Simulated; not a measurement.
{"formula": "Cu2MgSnTe4", "space_group": "I-42m", "property": "lattice thermal conductivity", "of": {"temperature_K": 600}, "method": {"name": "the phonons' Boltzmann equation with three-phonon, four-phonon and isotope scattering, and wave-like tunnelling between branches, on forces from r²SCAN+rVV10", "program": "The DFT code, phono3py 4.13 and FourPhonon 1.3, with our own scripts for the force constants", "known_error": "In our tests near 300 K, some in PBEsol, crystals that were too anharmonic for this method or had imaginary modes came out at 0.3 to 4 times the measured value."}, "notes": ["The crystal is taken as perfectly ordered, and any mixing of its elements on one kind of site, as in a solid solution, would usually lower the conductivity, and greatly if their masses differ widely.", "Wavevectors q are in the reciprocal axes of the conventional cell.", "The values leave out spin–orbit coupling.", "The remaining notes are on the crystal's structure and ground state.", "The ground state's two gaps alone don't show whether spin–orbit coupling has inverted the bands.", "r²SCAN+rVV10 puts Cu's and Ag's filled d levels too high, so such a compound's gap is typically 0.6 to 1.1 eV too narrow, and can close.", "With spin–orbit coupling a gap in r²SCAN+rVV10 is usually too narrow, unless the bands are inverted, so it needn't be nearer the real one than the gap without."], "caution": "Some of these results are doubtful; see the notes after them.", "values": {"conductivity_W_per_m_K": null}, "structure": {"cell": {"a": 6.197, "c": 12.299}, "sites": [["Cu", "4d", 0, 0.5, 0.25], ["Mg", "2a", 0, 0, 0], ["Sn", "2b", 0, 0, 0.5], ["Te", "8i", 0.2497, 0.2497, 0.1405]], "relaxed_in": "r²SCAN+rVV10", "starting_structure": "a calculated one from the Open Quantum Materials Database"}, "ground_state": {"method": "r²SCAN+rVV10", "program": "dft", "energy_above_hull_meV_per_atom": 28, "magnetic_order": "none"}, "notes_on_the_results": {"notes": ["The conductivity isn't settled, since in displacements as large as thermal motion's at 600 K the cubic forces are 31.1% of the harmonic ones, and we trust force constants of the lattice at rest only up to 30%. Its phonons' widths are on average 4.6% of their frequencies. The fitted force constants give no imaginary phonon.", "The solution itself came to 2.56 W/(m K), as a mean over directions. That and the figures below may be far off, and count as no values. In our tests, crystals that were too anharmonic mostly came out at 0.4 to 0.9 times their measured conductivities, but CuI at 4 times. The force constants were fitted to the forces in 140 randomly displaced supercells, with Born charges found by perturbation theory with r²SCAN.", "By direction, the solution came to 2.73 W/(m K) in the plane of a and b, and 2.23 along c.", "The heat capacity is 1.39 MJ/(m³ K). In displacements as large as classical thermal motion's, the cubic forces are 31% of the harmonic ones. The strongest bonds set that figure, which says little of a loosely held atom. Over all the modes, most of which carry little heat, the phonons' widths are on average 4.6% of their frequencies, and would be 1.7% without four-phonon scattering. Four-phonon collisions make 30% of the scattering of those that carry the heat.", "Half of the heat is carried by phonons below 27 cm⁻¹, and nine tenths below 67, in a spectrum that reaches 280 and whose widest gap runs from 191 to 238. Half is carried by free paths of over 47 nm, in modes that hold 0.77% of the heat capacity. Half is carried by phonons that are faster than 1.8 km/s, and half by those that live longer than 26 ps. These medians follow whichever modes still carry the heat, so more scattering can raise them.", "By frequency, 34% of the heat is carried below 20 cm⁻¹, and from there, in steps of 10 cm⁻¹, the shares are 20, 19, 8, 5, 4, 2 and 2%, with 4% above 90. By branch, counted from the lowest at each wavevector, the first 6 carry 29, 31, 20, 2, 3 and 3%, and the other 18 together 13%.", "These are the 8 modes with the largest shares of the heat on this mesh of 1,210 wavevectors, each with its number of equivalent wavevectors, its frequency, speed and lifetime, and their joint share: branch 3 at q = (1/11, 0, 0), ×4, 17 cm⁻¹, 3.4 km/s, 87 ps, 4.1%; branch 2 at q = (1/11, 0, 0), ×4, 11 cm⁻¹, 2.2 km/s, 200 ps, 3.9%; branch 1 at q = (1/11, 0, 0), ×4, 10 cm⁻¹, 2.0 km/s, 190 ps, 3.3%; branch 2 at q = (1/11, 0, 1/5), ×8, 16 cm⁻¹, 2.1 km/s, 93 ps, 3.2%; branch 3 at q = (1/11, 0, 1/5), ×8, 27 cm⁻¹, 3.5 km/s, 34 ps, 3.1%; branch 1 at q = (1/11, 0, 1/5), ×8, 11 cm⁻¹, 1.5 km/s, 170 ps, 3.0%; branch 3 at q = (0, 0, 1/5), ×2, 19 cm⁻¹, 3.5 km/s, 90 ps, 2.6%; branch 3 at q = (1/11, 1/11, 0), ×4, 26 cm⁻¹, 3.6 km/s, 49 ps, 2.4%. The modes nearest Γ also stand for the longer waves that the mesh misses, so their shares, and those of the lowest frequencies, depend on the mesh. The four-phonon rates are sampled at random, so the lifetime and share of a mode that is scattered mostly that way can be far off.", "It would be 48% higher without four-phonon scattering, 1% higher with one isotope of each element, and 1% lower by relaxation times, which treat every collision as resisting the flow. Tunnelling between modes gives 4% of it, or 0.11 W/(m K), which is left out of the shares of the heat above. Our own correction for the longest sound waves, which phono3py's mesh samples poorly, gives 13% of the conductivity. In grains of 100 nm, whose walls scatter every phonon, it is 1.56 W/(m K), or 61% as much. Of the heat in those grains, tunnelling aside, half is carried below 37 cm⁻¹ and nine tenths below 81, and the lowest three branches carry 67%. With the bulk crystal's tunnelling, the conductivity within such a grain is 1.70 W/(m K) along a, 1.70 along b and 1.28 along c. Tunnelling isn't calculated again for the mean values without four-phonon scattering, with one isotope of each element and in grains, but is held at 0.11 W/(m K).", "By the fitted force constants, the lowest optical mode at Γ is 46 cm⁻¹, moving the atoms mostly perpendicular to c, with 60% of its kinetic energy on Te, 22% on Cu and 14% on Sn; and the lowest mode of the waves that double the cell, at q = (1/2, 1/2, 0), is 32 cm⁻¹, moving the atoms mostly perpendicular to c, with 62% of its kinetic energy on Te and 38% on Cu. Under 40 cm⁻¹ the fit can be off by tens of cm⁻¹, and can hide a weak instability.", "At 600 K its phonons are strongly damped. Heat then also shifts their frequencies, which is left out, and can change the value by a third or more.", "A separate calculation of its harmonic spectrum, by frozen waves, found no imaginary mode at its own wavevectors."]}, "run_times": {"this_property": ["Drawing of randomly displaced supercells: 2 s on 4 vCPUs (AMD EPYC).", "r²SCAN+rVV10 single point, 144 runs: from 17 s (32 atoms, 16 k-points) to 91 s (40 atoms, 60 k-points) on 16 vCPUs (AMD EPYC), summing to 81 min.", "r²SCAN DFPT permittivity and Born charges with their ground state (8 atoms, 144 k-points, 10×10×10 k-mesh for the density and further k-points of its own for the field's response): 90 s on 16 vCPUs (AMD EPYC).", "phono3py and FourPhonon, phonon Boltzmann transport with three-phonon scattering and randomly sampled four-phonon processes, after a fit of force constants to given forces (8 atoms, 1,210 three-phonon q-points): 2.2 min on 16 vCPUs (AMD EPYC).", "Together these used 23 vCPU-hours."]}}